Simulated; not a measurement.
{"title": "Selective deposition: the packing of a layer of SiMe₃(NMe₂) [(dimethylamino)trimethylsilane] on bare tetragonal W₂N(001), of the β-Mo₂N type", "series": [{"series": "Selective deposition: a layer of SiMe₃(NMe₂) [(dimethylamino)trimethylsilane] on each surface", "what_changes": "the surface"}, {"series": "Selective deposition: a layer of each inhibitor on bare tetragonal W₂N(001), of the β-Mo₂N type", "what_changes": "the inhibitor"}], "layer": "a layer of SiC₅H₁₄N from SiMe₃(NMe₂), held by C–W and N–W bonds", "equation": "SiMe₃(NMe₂) → SiC₅H₁₄N* + ½ H₂", "notation": "A star marks what is bound to the surface.", "method": {"slab": "The slab was cut from the bulk crystal, with 4 atomic layers. The lowest 2 are held at the bulk's places. The best arrangements from annealing with the learned potential PET-MAD-S were at most 0.01 eV lower in DFT. For this record DFT relaxed all but the 48 held atoms of the slab's 96 (W₆₄N₃₂), in a periodic cell of 12.10 by 12.10 Å at 90° (1.46 nm²) that is 25 Å high.", "dft": "Plane-wave PAW DFT, with a cutoff of 510 eV (around which the plane waves fade out), a 2×2 mesh of k-points shifted from Γ by 0.5 and 0.5 of a step, Gaussian smearing of 0.2 eV and a dipole correction. Each gas is one molecule in a box, at the same cutoff. Structures were converged on r²SCAN+rVV10's own forces, nearly always to 0.04 eV/Å, and to 0.1 unless a doubt says otherwise, by our optimiser, in which a learned potential only chooses the next point. Each energy is then a single point with a search for lower electronic states, magnetic ones included. The values in optB88-vdW, rev-vdW-DF2 and RPBE are such single points on r²SCAN+rVV10's structures, and not those methods' own minima or saddles. RPBE has no dispersion term, so can put a state that dispersion binds, as it does a large adsorbed molecule, far too high.", "form": "Its form is the product of a first reaction on the clean face: scission of one of its C–H bonds on the face's metal atoms. Our rule on r²SCAN+rVV10's rates picked it as the likeliest to last, of the forms that were calculated. The hydrogen that it leaves on the face is taken to go as H₂, with no barrier calculated. The fragment may well go on to lose more, which this layer leaves out.", "search": "Molecules were added one at a time, from 405 starts in all, which the potential PET-MAD (PET-MAD-S 1.6, learned from r²SCAN without spin), with D3(BJ) added, relaxed and ranked. The molecules could change their sites, and evenly spaced starts were tried too. The best were also annealed from 450 K with a second learned potential. At each listed coverage DFT took a few steps from the best few of each search, and relaxed the lowest. A lower packing may exist."}, "known_errors": ["This method's transition states missed our check against measurements: r²SCAN+rVV10 put 18 of 19, mostly of small molecules on silicon and metals, lower against the gas than experiments do, and was off by 0.38 eV on average (76% of their mean size, or 3.7 decades in a rate at 250 °C), and rev-vdW-DF2 by 0.30 eV (59%). A second check judged r²SCAN+rVV10's mean errors by pass marks that we fixed beforehand. Its measurements are mostly of small molecules, and its desorptions mostly of weakly bound ones, near 200 K. The 55 free-energy barriers to desorption from metals were 22% off, mostly too high, which passes, but is no better than guessing one value for all (rev-vdW-DF2 was 30% off, mostly too low, and misses). Without Au and Ag r²SCAN+rVV10's error is 32%, which would miss. The 31 on bare oxides and graphite were 18% off, which passes (rev-vdW-DF2 was 29% off, and misses). The 20 prefactors of desorption were 1.5 decades off, mostly too high, which only just passes, but is no better than guessing one value for all. The 16 free-energy barriers to a first reaction on metals were 26% off, mostly too low, which misses (rev-vdW-DF2 was 26% off, mostly too low, and misses). The 14 free-energy barriers to a layer's decomposition on metals were 51% off, mostly too high, which misses, and is no better than guessing one value for all (rev-vdW-DF2 was 50% off, and misses). The worst was four times too high, in a perfect layer that left its fragments no free site, and 3 more layers gave no value. The 10 chances that a precursor reacts at a collision were 4.2 decades off, too high in 8, which misses, and is no better than guessing one value for all (rev-vdW-DF2 was 4.0 decades off, too high in 8, and misses). About half of those references are our estimates from the dose that saturates a face, whereas the calculation is for its best site. The 12 chances that H₂ or CH₄ reacts at a collision with a metal were 1.6 decades off, too high in 12, which passes (rev-vdW-DF2 was 1.0 decades off, too high in 10, and passes). The 43 full layers' densities were 27% off, which misses. On metals the outcome was right for 42 of 43 molecules that react on heating, and 18 of 27 that leave whole, which misses. Another 5 of its slowest cases hadn't ended. No rate was checked for a precursor of Mo, Ru or Hf, on a native oxide, or for any precursor on a layer.", "Of 30 random early layers that were searched again, twice as hard and from another seed, 28 (nine on conductors) were compared in r²SCAN+rVV10, as the other two had since been given another form. The full layer's count changed in 10 (36%), by one molecule in seven and by two in three, so its density is rough. At the same coverage the mean energy of adding moved by 0.05 eV on average (4% of its mean size), either way. The first molecule's moved by over 0.1 eV in five, and by 0.69 eV (32%) at most.", "This ordered crystal is a model of the cubic phase, whose N atoms are disordered.", "Every molecule takes one form, that of the first on the clean face, and counts only if it lies about as close to the face as that. Later reactions, such as further bonds to the face or cross-links, are left out, as are the barriers to adding each molecule. The cell holds a whole number of molecules, so the density comes in steps of 0.68 per nm². A real layer has disorder and gaps that so small a cell can't show.", "Energies are electronic ones, extrapolated to no smearing, with no zero-point, thermal or entropy terms and no spin–orbit coupling. They hold for this slab and coverage, and the slab's size wasn't varied for this case.", "These are calculated steps on ideal slabs, and no forecast of whether or where a film grows, even where the methods agree. A rule that we built on such steps called 22 of 50 published cases of selective deposition rightly (44%), where always saying “no selectivity” gets 25.", "The W₂N(001) slab isn't in its lowest form. The values here count from the slab as it was prepared, unless they say otherwise."], "coverages": {"about": "An energy of adding is the equation's, for each molecule that was added since the row before, and is negative where that is favourable. Heights are those of each molecule's top atom above the clean face's four highest heavy atoms. The hidden share and the widest opening (a circle's diameter) are of the molecules' van der Waals spheres, seen from straight above. The spacing is the mean distance to the nearest molecule's foot. Charges are Bader's, for each molecule's largest fragment. All but the energies are r²SCAN+rVV10's.", "in_order": [{"molecules": 0, "per_nm2": 0.0, "dipole_e_Å": 0.41, "cell's_moment_muB": 0.0, "work_function_eV": 3.88}, {"molecules": 1, "per_nm2": 0.7, "energy_of_adding_eV": {"r²SCAN+rVV10": -2.17, "rev-vdW-DF2": -1.74, "optB88-vdW": -1.8, "RPBE": 0.21}, "bonds_to_the_face": {"C–W": {"for_each_molecule": 1.0, "mean_Å": 2.2}, "N–W": {"for_each_molecule": 1.0, "mean_Å": 2.36}}, "heights_Å": [5.0], "spacing_Å": 12.1, "hidden_share": 0.3, "widest_opening_Å": 9.5, "charge_e": -0.55, "dipole_e_Å": 1.02, "cell's_moment_muB": 0.2, "work_function_eV": 3.14}, {"molecules": 2, "per_nm2": 1.4, "bonds_to_the_face": {"C–W": {"for_each_molecule": 1.0, "mean_Å": 2.22}, "N–W": {"for_each_molecule": 1.0, "mean_Å": 2.34}}, "heights_Å": [5.1, 5.1], "spacing_Å": 6.4, "hidden_share": 0.59, "widest_opening_Å": 4.4, "charge_e": -0.56, "dipole_e_Å": 1.34, "cell's_moment_muB": 0.0, "work_function_eV": 2.74}, {"molecules": 3, "per_nm2": 2.0, "is": "the full layer", "bonds_to_the_face": {"C–W": {"for_each_molecule": 1.0, "mean_Å": 2.22}, "N–W": {"for_each_molecule": 1.0, "mean_Å": 2.37}}, "heights_Å": [5.1, 5.2, 5.2], "spacing_Å": 5.0, "hidden_share": 0.82, "widest_opening_Å": 3.2, "charge_e": -0.57, "dipole_e_Å": 1.5, "cell's_moment_muB": 0.2, "work_function_eV": 2.54}, {"molecules": 4, "per_nm2": 2.7, "is": "one more than the full layer", "bonds_to_the_face": {"C–W": {"for_each_molecule": 1.2, "mean_Å": 2.32}, "N–W": {"for_each_molecule": 0.8, "mean_Å": 2.34}}, "heights_Å": [5.0, 5.2, 5.2, 5.9], "spacing_Å": 5.8, "hidden_share": 0.99, "widest_opening_Å": 0.5, "charge_e": -0.57, "dipole_e_Å": 1.46, "cell's_moment_muB": 0.2, "work_function_eV": 2.59}]}, "full_layer": {"criterion": "By our own criterion the layer is full once further molecules would each gain over 1.3 eV less than the first, on average. That is, roughly and within bounds of our own, how much more weakly a molecule could bind and still be taken up and stay at 200 °C.", "molecules": 3, "per_nm2": 2.0, "count_by_each_method_among_the_listed_coverages": {"r²SCAN+rVV10": 3, "rev-vdW-DF2": 3, "optB88-vdW": 4, "RPBE": 3}}, "values": [{"quantity": "the energy of adding the first molecule", "eV": {"r²SCAN+rVV10": -2.17, "rev-vdW-DF2": -1.74, "optB88-vdW": -1.8, "RPBE": 0.21}, "agreement": "The slab's 3 methods with dispersion agree on the sign, and span 0.43 eV, or 20% of r²SCAN+rVV10's value. RPBE, without dispersion, has the opposite sign to r²SCAN+rVV10."}, {"quantity": "the mean energy of adding a molecule, up to the full layer", "eV": {"r²SCAN+rVV10": -1.84, "rev-vdW-DF2": -1.45, "optB88-vdW": -1.55, "RPBE": 0.69}, "agreement": "The slab's 3 methods with dispersion agree on the sign, and span 0.39 eV, or 21% of r²SCAN+rVV10's value. RPBE, without dispersion, has the opposite sign to r²SCAN+rVV10."}], "notes": ["On a 3×3 mesh of k-points, r²SCAN+rVV10 moves the first molecule's energy by -0.03 eV (1%).", "On a 3×3 mesh of k-points, r²SCAN+rVV10 moves the full layer's mean energy by -0.01 eV (1%).", "In optB88-vdW the atoms' moments differ much from r²SCAN+rVV10's in the clean slab, the cell with 1 molecule, the cell with 2 molecules, the cell with 3 molecules, the cell with 4 molecules and the layer with a hole.", "In rev-vdW-DF2 the atoms' moments differ much from r²SCAN+rVV10's in the clean slab, the cell with 1 molecule, the cell with 2 molecules, the cell with 3 molecules, the cell with 4 molecules and the layer with a hole.", "In RPBE the atoms' moments differ much from r²SCAN+rVV10's in the clean slab, the cell with 1 molecule, the cell with 2 molecules, the cell with 3 molecules, the cell with 4 molecules and the layer with a hole."], "structure": {"about": "The full layer as r²SCAN+rVV10 relaxed it, in Å, without the hydrogens on carbon. The vacuum lies along +z.", "cell_in_the_plane": [[12.1, 0.0], [0.0, 12.1]], "molecules": ["Si 0.66 9.39 15.11; C -1.18 9.73 14.98; C 1.18 7.80 14.37; C 1.01 9.39 16.96; C 1.05 12.07 14.93; N 1.58 10.80 14.41; C 2.98 10.75 14.87", "Si 7.42 -0.08 15.30; C 5.70 0.48 15.75; C 7.48 -1.60 14.29; C 8.29 -0.27 16.96; C 8.01 2.61 15.17; N 8.22 1.34 14.44; C 9.68 1.10 14.50", "Si 4.86 6.06 15.25; C 6.63 5.60 15.61; C 4.69 7.60 14.27; C 4.04 6.25 16.93; C 4.31 3.38 15.10; N 4.01 4.65 14.41; C 2.55 4.85 14.54"], "atoms_of_the_face_that_they_are_bonded_to": "W 4.56 7.59 12.05; W 7.56 10.57 12.06; W 10.59 1.53 11.94; W 1.51 10.64 12.04; W 7.56 1.48 12.15; W 4.56 4.57 12.15; W 1.42 7.66 12.18"}, "run_times": ["search for a layer's packing with the learned potential PET-MAD and D3(BJ), 5 runs (117 to 201 atoms): 362 to 900 s each on 32 vCPUs (AMD EPYC).", "r²SCAN+rVV10 relaxation, with the learned potential PET-MAD choosing the steps, 3 runs (96 to 138 atoms): 151 to 742 s each on 16 vCPUs (Intel Xeon).", "r²SCAN+rVV10 single point, with a search for lower electronic states, 8 runs (96 to 201 atoms): 2,178 to 13,028 s each on 16 vCPUs (AMD EPYC, Intel Xeon).", "anneals by molecular dynamics, and relaxations with a learned potential, and not DFT, 5 runs (117 to 201 atoms): 125 to 201 s each on one shared H100.", "r²SCAN+rVV10 start of a relaxation, with the learned potential PET-MAD choosing the steps, 25 runs (117 to 201 atoms): 140 to 1,321 s each on 16 vCPUs (AMD EPYC, Intel Xeon).", "r²SCAN+rVV10 relaxation of a molecule in the DFT code, with the learned potential PET-MAD choosing the steps, 2 runs (2 to 22 atoms): 13 to 45 s each on 8 vCPUs (AMD EPYC).", "r²SCAN+rVV10 single point of a molecule in the DFT code, with a search for lower electronic states, 2 runs (2 to 22 atoms): 14 to 36 s each on 8 vCPUs (AMD EPYC).", "search for a layer's weakest molecule with the learned potential PET-MAD and D3(BJ) (159 atoms): 53 s on 16 vCPUs (AMD EPYC).", "rev-vdW-DF2 single point, with a search for lower electronic states, 6 runs (96 to 180 atoms): 357 to 1,162 s each on 16 vCPUs (AMD EPYC, Intel Xeon).", "optB88-vdW single point, with a search for lower electronic states, 6 runs (96 to 180 atoms): 358 to 1,425 s each on 16 vCPUs (AMD EPYC, Intel Xeon).", "RPBE single point, with a search for lower electronic states, 6 runs (96 to 180 atoms): 368 to 2,477 s each on 16 vCPUs (AMD EPYC, Intel Xeon).", "rev-vdW-DF2 single point of a molecule in the DFT code, with a search for lower electronic states, 2 runs (2 to 22 atoms): 14 to 46 s each on 8 vCPUs (AMD EPYC).", "optB88-vdW single point of a molecule in the DFT code, with a search for lower electronic states, 2 runs (2 to 22 atoms): 14 to 47 s each on 8 vCPUs (AMD EPYC).", "RPBE single point of a molecule in the DFT code, with a search for lower electronic states, 2 runs (2 to 22 atoms): 7 to 24 s each on 8 vCPUs (AMD EPYC).", "r²SCAN+rVV10 single point, with a search for lower electronic states, 3 runs (96 to 159 atoms): 2,567 to 3,290 s each on 32 vCPUs (AMD EPYC, Intel Xeon)."]}